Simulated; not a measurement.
{"formula": "Y6CoIr", "space_group": "Pmc2_1", "property": "magnetic moments under pressure", "method": {"name": "r²SCAN, from cells of slightly less and more volume with the shape and atoms relaxed, at 0 K", "program": "dft", "known_error": "In our tests of r²SCAN on three strongly magnetic metals, the net moment's fall with pressure was within 12% of the measured one in two of them, but three times too small in YFe₂, and in 29 crystals whose d ln m/d ln V was 1 or more, another meta-GGA found no magnetic order in half, and typically differed by a factor of two in the rest."}, "notes": ["The values leave out spin–orbit coupling.", "The remaining notes are on the crystal's structure and ground state.", "r²SCAN puts the magnetic metals Cr, Fe and Co too low in energy beside many of their compounds, so one that has been made can seem unstable, most of all where that element is among its competing phases.", "r²SCAN can give a metal moments that are too large, or that the real one lacks, and can choose the wrong order."], "caution": "Some of these results are doubtful; see the notes after them.", "structure": {"cell": {"a": 9.387, "b": 6.409, "c": 7.141}, "sites": [["Y", "2a", 0, 0.1162, 0], ["Y", "2b", 0.5, 0.3843, 0.0825], ["Y", "4c", 0.1819, 0.4274, 0.3704], ["Y", "4c", 0.3144, 0.0712, 0.7177], ["Co", "2a", 0, 0.2899, 0.6573], ["Ir", "2b", 0.5, 0.2086, 0.4293]], "relaxed_in": "r²SCAN", "starting_structure": "a guess, made by putting other elements into another crystal's structure, and relaxing or resizing it with learned potentials"}, "values": {"log_moment_slope_with_log_volume": 3.91, "hydrostatic_bulk_modulus_GPa": 53.6}, "ground_state": {"method": "r²SCAN", "program": "dft", "energy_above_hull_meV_per_atom": 18, "magnetic_order": "antiferromagnetic"}, "notes_on_the_results": {"notes": ["With 2% less and more volume (steps of 0.02 in ln V), and the shape and atoms relaxed, in the same magnetic order, the pressure changes by +1.12 and −1.03 GPa, which is a bulk modulus of 53.6 GPa. Each 1% of volume changes a by 0.49%, b by 0.26% and c by 0.25%.", "The integral of the spin density's size, which is 0.28 μB per atom, changes by −7.92% when squeezed and by +7.73% when stretched, so d ln m/d ln V is 3.91.", "Its elastic constants didn't settle whether the structure is mechanically stable, and these results are for it with its symmetry kept."]}, "run_times": {"this_property": ["r²SCAN relaxation in a fixed cell, 8 runs (16 atoms, 240 k-points, spin-polarised): from 6.3 min (3 steps) to 22 min (4 steps) on 16 vCPUs, summing to 94 min."]}}